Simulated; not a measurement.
{"formula": "La2Zn", "space_group": "Pnma", "property": "relaxed structure and formation energy", "method": {"name": "r²SCAN", "program": "dft", "known_error": "On alloys and other crystals with few anions or none in our tests, it missed measured formation enthalpies by 0.05 eV per atom and volumes by 1.5% on average. Its competing phases and elements may have used any of our builds. Put on one zero, their energies agreed within 0.13 meV per atom in nine of ten, but about one magnetic run in fifty ended in another state."}, "notes": ["A learned potential took the relaxation's first steps, and DFT finished it. No distortion of lower symmetry was looked for, except any that an order of spins or orbitals brings, so the crystal may be unstable against one.", "The hull is built from a list of measured and predicted phases of these elements, in the same method. Most of those were relaxed by a learned potential and then loosely by DFT, which in a few left the potential's cell as it was.", "The states at the Fermi level are averaged over about 0.1 eV.", "A label such as La1 counts that element's sites, in the structure's order.", "The formation energy is relative to double hcp La and hcp Zn."], "structure": {"cell": {"a": 6.88, "b": 5.287, "c": 9.724}, "sites": [["La", "4c", 0.0053, 0.25, 0.1875], ["La", "4c", 0.1906, 0.25, 0.5793], ["Zn", "4c", 0.2306, 0.25, 0.8986]], "relaxed_in": "r²SCAN", "before_relaxation": {"source": "a calculated one from the Alexandria database", "space_group": "Pnma", "cell": {"a": 6.872, "b": 5.309, "c": 9.754}, "sites": [["La", "4c", 0.0048, 0.25, 0.1897], ["La", "4c", 0.1866, 0.25, 0.5787], ["Zn", "4c", 0.2253, 0.25, 0.8994]]}}, "values": {"formation_energy_eV_per_atom": -0.243, "energy_above_hull_meV_per_atom": 0, "cohesive_energy_eV_per_atom": 3.35, "band_gap_eV": 0.0, "states_at_fermi_level_per_eV_per_atom": 0.65, "unenhanced_sommerfeld_coefficient_mJ_per_K2_per_mol_of_atoms": 1.52, "density_g_per_cm3": 6.44, "volume_Å3_per_atom": 29.48, "magnetic_order": "none", "dimensions_of_bonding": 3, "is_polar": false, "nearest_neighbours_Å": {"La–Zn": 3.12}, "neighbours": {"La1": "5 Zn (3 at 3.21 and 2 at 3.81 Å) and 8 La at 3.38 to 4.02 Å", "La2": "5 Zn (4 at 3.12 to 3.22 and 1 at 3.72 Å) and 8 La at 3.38 to 4.03 Å", "Zn": "10 La (7 at 3.12 to 3.22 and 3 at 3.72 to 3.81 Å)"}, "lowest_mixture_of_other_formulas": [{"formula": "La5Zn3", "space_group": "P4/mmm", "share_of_atoms": 0.889, "formation_energy_eV_per_atom": -0.261, "structure_is_from": "Alexandria"}, {"formula": "La", "share_of_atoms": 0.111}], "energy_above_that_mixture_meV_per_atom": -11}, "notes_on_the_results": {"notes": ["Another structure of this formula, one built by analogy with a form of La₂Mg, in space group I4/mmm, lies 1 meV per atom above the crystal, which counts as a tie, and its volume is about 2% larger.", "No lower state came from starting with parallel or opposed spins."]}, "run_times": {"relaxation_and_ground_state": ["The learned potential PET-MAD, first guess at the structure, which DFT may not use (12 atoms): 10 s on 4 vCPUs (Intel Xeon).", "r²SCAN single point, 9 runs (12 atoms): from 23 s (96 k-points, light settings) to 1.8 min (96 k-points, spin-polarised, light settings) on 4 vCPUs (Intel Xeon), summing to 11 min.", "r²SCAN single point, 3 runs (12 atoms): from 15 s (96 k-points, spin-polarised, light settings) to 20 s (240 k-points) on 16 vCPUs, summing to 51 s.", "r²SCAN relaxation (12 atoms, 120 k-points, 9 steps): 40 s on 16 vCPUs (Intel Xeon).", "r²SCAN single point with band energies (12 atoms, 120 k-points, bands at 138 k-points): 36 s on 16 vCPUs (Intel Xeon).", "Together these used 77 vCPU-minutes."]}}